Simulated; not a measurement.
{"formula": "HfFe6Sn6", "space_group": "P6/mmm", "property": "plasma frequency and Fermi velocity", "method": {"name": "r²SCAN", "program": "The DFT code and BoltzTraP2 26.3.1", "known_error": "In our tests on 28 metals, its plasma frequencies missed the measured ones by 13% in the median and were mostly too high, most of all in the magnets Fe and FeSn, at 1.7 and 2.6 times the measured."}, "notes": ["BoltzTraP2 interpolated the bands from 198 irreducible k-points. The sums over the Fermi surface are at 300 K, without spin–orbit coupling. The plasma frequency is Drude's, unscreened. All electrons are taken to have one mean free path λ, which isn't calculated. Correlations that make electrons heavier are left out.", "These are the figures of the magnetic order that is given, and can change much with that order.", "The remaining notes are on the crystal's structure and ground state.", "r²SCAN puts the magnetic metals Cr, Fe and Co too low in energy beside many of their compounds, so one that has been made can seem unstable, most of all where that element is among its competing phases. r²SCAN puts grey tin, the reference for Sn, about 0.1 eV per atom too far below white tin, the metal (against the real difference in Mehl et al., arXiv:2010.07168). So a metal's formation energy can be about 0.1 eV too high for each Sn atom, as our fit to measured intermetallics also finds, with a wide scatter. That changes its energy above the hull only where elemental Sn is a competing phase.", "r²SCAN can give a metal moments that are too large, or that the real one lacks, and can choose the wrong order."], "caution": "Some of these results are doubtful; see the notes after them.", "values": {"plasma_frequency_eV": 1.23, "rms_fermi_velocity_1e5_m_per_s": 2.09, "resistivity_times_mean_free_path_1e-16_ohm_m2": 83.3, "lowest_plasma_frequency_eV": 1.16, "highest_plasma_frequency_eV": 1.36, "resistivity_times_mean_free_path_along_best_axis_1e-16_ohm_m2": 71.4, "resistivity_times_mean_free_path_along_worst_axis_1e-16_ohm_m2": 91.0}, "structure": {"cell": {"a": 5.35, "c": 8.935}, "sites": [["Hf", "1a", 0, 0, 0], ["Fe", "6i", 0.5, 0, 0.2476], ["Sn", "2c", "1/3", "2/3", 0], ["Sn", "2d", "1/3", "2/3", 0.5], ["Sn", "2e", 0, 0, 0.3268]], "relaxed_in": "r²SCAN", "starting_structure": "a guess, made by putting other elements into another crystal's structure, and relaxing or resizing it with learned potentials"}, "ground_state": {"method": "r²SCAN", "program": "dft", "energy_above_hull_meV_per_atom": 65, "magnetic_order": "antiferromagnetic"}, "notes_on_the_results": {"notes": ["The plasma frequency is 1.16 eV in the ab plane and 1.36 along c, with a root mean square of 1.23. On their own k-mesh, these sums have 0.23 states per eV and atom at the Fermi level.", "The resistivity times λ is 91.0 × 10⁻¹⁶ Ω m² in the ab plane and 71.4 along c, with a harmonic mean of 83.3.", "In this method it has few carriers, whose number rests on a slight overlap of the bands, so these figures are only rough."]}, "run_times": {"this_property": ["r²SCAN single point with band energies, 5 runs (13 atoms, 486 k-points, spin-polarised): from 46 s (bands at 48 k-points) to 3.2 min (bands at 320 k-points) on 16 vCPUs (Intel Xeon), summing to 8.5 min.", "BoltzTraP2, band interpolation and Boltzmann transport, 3 runs (13 atoms): from 3 s (10 bands, 48 irreducible k-points) to 4 s (12 bands, 198 irreducible k-points) on 4 vCPUs (Intel Xeon), summing to 10 s.", "Together these used 2.3 vCPU-hours."]}}